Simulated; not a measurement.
{"formula": "CsCdRuCl6", "space_group": "C2", "property": "refractive index and optical absorption", "method": {"name": "r²SCAN+rVV10 by independent particles, moved to HSE06's gap, without excitons, local fields, phonons or spin–orbit coupling", "program": "dft", "known_error": "We have no test on magnets, and in our tests on 54 other crystals with direct gaps over 1.2 eV, it missed the refractive index measured below the gap by 3% on average."}, "notes": ["The onsets share the error of HSE06's gap. In our one test on a magnet of a 4d or 5d metal HSE06's gap was about 2 eV wider than the measured one, and in 44 magnetic insulators of 3d metals it missed by 0.7 eV on average.", "Coordinates of k are in the reciprocal axes of the conventional cell.", "The remaining notes are on the crystal's structure and ground state.", "Without a U, the gap in r²SCAN+rVV10 of a compound with moments on an open d shell can be several times too narrow.", "r²SCAN+rVV10 can choose the wrong magnetic order, or give one to a crystal that really has none."], "caution": "Some of these results are doubtful; see the notes after them.", "values": {"refractive_index_at_long_wavelengths": 1.79, "electronic_permittivity": 3.22, "refractive_index_at_589_nm": 2.01, "refractive_index_at_589_nm_by_polarisation": {"perpendicular to the bc plane": 1.82, "along c": 2.04, "along b": 2.16}, "birefringence_at_long_wavelengths": 0.06, "birefringence_at_589_nm": 0.341, "abbe_number": null, "onset_of_direct_absorption_at_1_per_μm_eV": 2.1, "onset_above_band_gap_eV": 0.03, "onset_of_direct_absorption_at_10_per_μm_eV": 3.96, "direct_absorption_at_589_nm_per_μm": 1.0, "efficiency_of_an_ideal_solar_cell_0.5_μm_thick_by_direct_absorption_percent": 10.4}, "structure": {"cell": {"a": 16.599, "b": 11.147, "c": 6.551, "beta": 112.66}, "sites": [["Cs", "2a", 0, 0, 0], ["Cs", "2b", 0, 0.4758, 0.5], ["Cd", "4c", 0.2482, 0.8196, 0.7259], ["Ru", "4c", 0.2476, 0.1554, 0.767], ["Cl", "4c", 0.1528, 0.2876, 0.8524], ["Cl", "4c", 0.1555, 0.1679, 0.3881], ["Cl", "4c", 0.1596, 0.5108, 0.2933], ["Cl", "4c", 0.16, 0.6609, 0.8509], ["Cl", "4c", 0.1611, 0.9953, 0.8062], ["Cl", "4c", 0.1664, 0.8098, 0.2968]], "relaxed_in": "r²SCAN+rVV10", "starting_structure": "a calculated one from the Alexandria database"}, "ground_state": {"method": "r²SCAN+rVV10", "program": "dft", "energy_above_hull_meV_per_atom": 56, "magnetic_order": "ferromagnetic", "kind_of_order_is_decided_in_this_method": false}, "notes_on_the_results": {"notes": ["Every transition is moved up by 1.49 eV, which makes the least direct gap 2.09 eV, as in HSE06. That is also its band gap, to within 0.02 eV.", "The transition across r²SCAN+rVV10's least direct gap, at a point near k = (0.58, 0, −0.49), is forbidden or nearly so: its Kane energy 2|p|²/m is under 0.01 eV. No transition at that point up to 3.0 eV higher has a mean Kane energy of 1 eV.", "Some polarisation reaches 1 per μm at 2.09 eV, but from 2.54 to 3.82 eV none does, and only at 3.88 eV do they all. The first polarisation lies at 3° from c and the last at 10° from a, 80° apart. In between, the strongest absorption falls back to 0.00 per μm, at 2.71 eV.", "Up to 9 eV, the mean ε₂, smoothed by 0.1 eV, has 5 peaks, of which the lowest in energy and the most prominent are 0.91 at 2.3 eV, 1.1 at 4.7 eV, 3.3 at 6.3 eV and 4.7 at 7.4 eV.", "Light of 589 nm lies above the direct gap, so the index there is the real part of a complex one, which we haven't tested and which can change fast with the wavelength. The mean index doesn't rise from 656 nm to 486, where it is 1.88 and 1.69, so it has no Abbe number.", "Sunlight (AM1.5G) offers 12.9 mA/cm² above the band gap of 2.08 eV, of which a film 500 nm thick on a mirror, with no reflection at its front, absorbs 6.4. With only the radiative loss of a perfect absorber with that gap, a film's efficiency would be 10.4%. That is as uncertain as the absorption near the edge.", "The shift exceeds the gap that it corrects, so the strength of the absorption near the edge is uncertain. Where that absorption is strong, the index is uncertain too, even at long wavelengths. In a magnet one shift for all transitions is crude, and those within an ion's own shell, which colour many such crystals, are missing.", "A weaker band lies below the main absorption, and the onset at 1 per μm may be either's.", "The remaining notes are on the crystal's structure and ground state.", "The crystal's relaxation began in space group P312 with 9 atoms in the primitive cell, and didn't keep that symmetry.", "The ground state leaves out spin–orbit coupling, which is strong on Ru, and can change or remove the moments, and with them the order and any gap."]}, "run_times": {"this_property": ["HSE06 single point with band energies (18 atoms, 12 k-points, bands at 4 k-points, spin-polarised): 3.7 min on 16 vCPUs (Intel Xeon).", "r²SCAN+rVV10 single point with independent-particle optics (18 atoms, 72 k-points, 36-point k-mesh for the optics, 196 bands, k·p interpolation between the k-points, spin-polarised): 2.5 min on 16 vCPUs (Intel Xeon).", "r²SCAN+rVV10 single point with independent-particle optics (18 atoms, 72 k-points, 1 k-point for the optics, 39 empty bands, spin-polarised): 5.4 min on 16 vCPUs (Intel Xeon).", "Together these used 3.1 vCPU-hours."]}}